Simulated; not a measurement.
{"formula": "C26H36N4O8Zn", "space_group": "P-1", "property": "spin–orbit splittings at the band edges", "method": {"name": "r²SCAN with spin–orbit coupling", "program": "dft", "known_error": "In our tests on 11 semiconductors with no atom heavier than tellurium, r²SCAN's split-off energies were typically 5% under the measured ones (in Carrier and Wei, arXiv:cond-mat/0403409), while its gaps are usually too narrow, and its spin splittings have had only one test against measurement (Sakano et al., arXiv:1205.3005)."}, "notes": ["The bands, and so the gap, were made self-consistent with spin–orbit coupling, with no atom moved.", "The crystal has an inversion, which with time reversal keeps every level twofold, so no band's spins are split.", "Coordinates of k are in the reciprocal axes of the conventional cell.", "The remaining notes are on the crystal's structure and ground state.", "The gap in r²SCAN+rVV10 is typically 20 to 30% too narrow, by our tests."], "structure": {"cell": {"a": 8.058, "b": 7.982, "c": 11.141, "alpha": 89.4, "beta": 77.71, "gamma": 67.07}, "sites": [["N", "2i", 0.1067, 0.7274, 0.051], ["N", "2i", 0.2012, 0.5031, 0.6921], ["H", "2i", 0.0553, 0.3673, 0.3627], ["H", "2i", 0.0552, 0.393, 0.6056], ["H", "2i", 0.0954, 0.1966, 0.7894], ["H", "2i", 0.1676, 0.6065, 0.7574], ["H", "2i", 0.2081, 0.0054, 0.6332], ["H", "2i", 0.2321, 0.6557, 0.5381], ["H", "2i", 0.296, 0.2475, 0.1686], ["H", "2i", 0.2968, 0.0248, 0.4083], ["H", "2i", 0.3039, 0.989, 0.0238], ["H", "2i", 0.3207, 0.6297, 0.8976], ["H", "2i", 0.3191, 0.0479, 0.8834], ["H", "2i", 0.3044, 0.3444, 0.4531], ["H", "2i", 0.3376, 0.274, 0.7405], ["H", "2i", 0.3955, 0.7059, 0.6901], ["H", "2i", 0.4489, 0.3141, 0.9655], ["H", "2i", 0.4554, 0.5277, 0.3301], ["H", "2i", 0.487, 0.2549, 0.5292], ["H", "2i", 0.4772, 0.8793, 0.235], ["Zn", "1a", 0, 0, 0], ["C", "2i", 0.0244, 0.6909, 0.1591], ["C", "2i", 0.0251, 0.505, 0.6736], ["C", "2i", 0.0509, 0.0093, 0.373], ["C", "2i", 0.0852, 0.5211, 0.2062], ["C", "2i", 0.1039, 0.0229, 0.2371], ["C", "2i", 0.1164, 0.0046, 0.5749], ["C", "2i", 0.1668, 0.014, 0.4488], ["C", "2i", 0.2414, 0.3825, 0.1358], ["C", "2i", 0.2557, 0.5928, 0.9833], ["C", "2i", 0.3268, 0.4188, 0.0223], ["C", "2i", 0.3171, 0.5385, 0.5819], ["C", "2i", 0.4087, 0.3753, 0.4861], ["C", "2i", 0.4633, 0.5868, 0.6228], ["O", "2i", 0.027, 0.9096, 0.8178], ["O", "2i", 0.2731, 0.9677, 0.1857], ["O", "2i", 0.2814, 0.9698, 0.943], ["O", "2i", 0.3977, 0.144, 0.7557]], "relaxed_in": "r²SCAN+rVV10", "starting_structure": "a measured one from the Crystallography Open Database"}, "values": {"r²SCAN_gap_without_the_coupling_eV": 3.24, "r²SCAN_gap_with_the_coupling_eV": 3.24, "valence_top_at": "zone-boundary point k = (0.5, 0, 0)", "conduction_bottom_at": "zone-boundary point k = (0, 0, 0.5)", "valence_spin_splitting_meV": 0, "valence_spin_splitting_coefficient_α_eV_Å": 0, "conduction_spin_splitting_meV": 0, "conduction_spin_splitting_coefficient_α_eV_Å": 0}, "ground_state": {"method": "r²SCAN+rVV10", "program": "dft", "energy_above_hull_meV_per_atom": 127, "magnetic_order": "none"}, "notes_on_the_results": {"notes": ["Without the coupling, neither edge is a threefold level that lies clear of the other bands, so no split-off energy is given.", "The remaining notes are on the crystal's structure and ground state.", "Its volume ends 7% smaller than in the measured structure from which it began. The calculation leaves out thermal and zero-point expansion."]}, "run_times": {"this_property": ["r²SCAN single point, 2 runs (75 atoms): 12 s (18 k-points) and 28 s (75 k-points) on 16 vCPUs (AMD EPYC).", "r²SCAN single point with band energies, 2 runs (75 atoms, 18 k-points): 24 s (bands at 46 k-points) and 34 s (bands at 95 k-points) on 16 vCPUs (AMD EPYC).", "r²SCAN+SOC single point with band energies (75 atoms, 18 k-points, with a search for the band edges over many further k-points): 47 s on 16 vCPUs (AMD EPYC).", "Together these used 39 vCPU-minutes."]}}